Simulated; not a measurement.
{"formula": "CaRhO3", "space_group": "P6_322", "property": "orbital make-up of the electronic states", "method": {"name": "r²SCAN, with Löwdin's projections of the states", "program": "our DFT code", "known_error": "In our tests on 61 crystals, our DFT code and VASP agreed within 0.05 eV on a centre and 1 point on a share nine times in ten, but another choice of orbitals often changes a share by 10 to 60% of itself, and typically moves a centre by 0.1 eV, or by 0.3 for an early metal's d and 0.7 for a metal's p."}, "notes": ["Our DFT code projects the states on free atoms' orbitals, made orthogonal by Löwdin's method, and our own script averages over energy, so counts and shares are approximate.", "A shell's centre is the mean energy of the middle 80% of its filled states, over all its element's atoms, and its marks are the means around their 10% and 90% points. Its count includes its share of the bonds, so a formally empty shell has one too.", "What a shell has below the lowest energy that is counted, as in the 2s bands of N, O and F, is left out, so its count can be short.", "Energies are from the Fermi level, and states are counted down to −12 eV. A shell may have gaps between its marks, so its centre is a mean and needn't be a level. Weight in a distant band can pull a mark far out, and the centre too.", "Densities of states are of both spins, and are converged to about 5%, except beside narrow peaks and in dips. Those at the Fermi level are averaged over about 0.1 eV, so beside a steep edge they take in its tail.", "The rest of the states lies in shells that aren't named, such as most elements' outer s, or in no orbital, as between the atoms. Most metals' empty p shells aren't projected on, so their neighbours' counts and shares take in part of that weight.", "The empty d shell of Ca is projected on for the shares, and not for the counts.", "The d shell of Ca is wide enough to take in part of the neighbours' states, so its weight at the Fermi level can be too high.", "The remaining notes are on the crystal's structure and ground state.", "Without a U, r²SCAN can turn an insulating oxide or halide with moments into a metal.", "r²SCAN can give a metal moments that are too large, or that the real one lacks, and can choose the wrong order."], "caution": "The crystal's structure or ground state is in some doubt; see the notes after the results.", "values": {"filled_shells": {"Rh 4d": {"electrons_per_atom": 7.0, "centre_eV": -3.7, "lower_mark_eV": -6.3, "upper_mark_eV": -0.5}, "O 2p": {"electrons_per_atom": 5.0, "centre_eV": -3.58, "lower_mark_eV": -6.0, "upper_mark_eV": -1.3}}, "states_at_the_fermi_level_per_eV_per_atom": 0.3, "mean_states_per_eV_per_atom_in_ranges_from_the_fermi_level": {"−1.5 to 0 eV": 0.5, "−0.3 to 0 eV": 0.32, "0 to 0.3 eV": 0.41, "0 to 1.5 eV": 0.13}, "shares_at_the_fermi_level_percent": {"Rh 4d": 54, "O 2p": 42, "Ca 3d": 2, "the rest": 2}, "states_at_the_fermi_level_per_eV_per_atom_of_its_element": {"Ca 3d": 0.032, "Rh 4d": 0.8, "O 2p": 0.21}}, "structure": {"cell": {"a": 5.453, "c": 5.191}, "sites": [["Ca", "2c", "1/3", "2/3", 0.25], ["Rh", "2b", 0, 0, 0.25], ["O", "6g", 0.7205, 0, 0]], "relaxed_in": "r²SCAN", "starting_structure": "a calculated one from the Alexandria database"}, "ground_state": {"method": "r²SCAN", "program": "our DFT code", "energy_above_hull_meV_per_atom": 63, "magnetic_order": "antiferromagnetic", "kind_of_order_is_decided_in_this_method": false}, "notes_on_the_results": {"notes": ["Within 1.5 eV of the Fermi level the density of states, per eV and atom and averaged over about 0.1 eV, is highest (0.77) at −0.50 eV. It stays above half of that from −0.72 to −0.23 eV. Within 1.5 eV of the Fermi level it is lowest (0.000) at the upper end of that range.", "The remaining notes are on the crystal's structure and ground state.", "The crystal lies 63 meV per atom above another structure of this formula, one from the Materials Project in space group Cmcm.", "The magnetic order is undecided, since the lowest states are too close to rank with confidence.", "The ground state leaves out spin–orbit coupling, which is strong on Rh, and can change or remove the moments, and with them the order and any gap."]}, "run_times": {"this_property": ["Our DFT code, r²SCAN single point with density of states, 2 runs (20 atoms, 196 k-points, 1,092-point k-mesh for the density of states, spin-polarised): 1.7 to 1.9 min each on 16 vCPUs (AMD EPYC).", "Of these, the runs added for the analysis of the shells (methods run: r²SCAN) used 27 vCPU-minutes.", "Of these, the runs added for the analysis of the Fermi level (methods run: r²SCAN) used 30 vCPU-minutes.", "A calculation may also rest on runs that weren't added for it."]}}